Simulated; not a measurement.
{"material": "amorphous Si₇₉Al₁₆B₅ oxide", "family": "silicate glasses and oxynitrides", "design": {"base": "Si", "second": "Al", "second_percent": 16, "third": "B", "third_percent": 5, "fourth": null, "fourth_percent": 0, "nitrogen": 0}, "nominal_atomic_percent": {"Al": 5.53, "B": 1.73, "O": 65.46, "Si": 27.29}, "method": "One cell of this glass, which learned potentials quenched from the melt and DFT then relaxed. One cell's values scatter about the glass's. Springs kept the hot anions from pairing. So fast a quench leaves more disorder than a real glass has, and the composition may really crystallise or unmix. VASP then calculated the cells in r²SCAN+rVV10 at one k-point, without spin. A cell counts as relaxed if no force is over 0.15 eV/Å. A learned potential proposes how the ions follow a strain or a field, and directions in which it slides are pinned. That can leave one cell's modulus a fifth too high. The moduli are Voigt's averages, an upper bound. Neighbours are counted within 1.32 times the cation's usual distance to its three nearest anions, and their means are over the cations. The mean bond length averages each kind of bond's median. The formation energy is from the elements' crystals and molecules, whose runs had their own cutoff and k-meshes, with no correction. The electrons' responses are plain r²SCAN's. The spectrum is of independent electrons on a finer mesh, with the empty bands raised by HSE06's shift. Tauc's line is fitted where α is 30,000 to 200,000 per cm, and no gap is given where it ends well below the cells' lowest transitions. The index is at 633 nm, from ε∞ in a finite field, with that spectrum's dispersion.", "check_against_measurements": {"summary": "Against measurements on dense films and bulk glasses of oxides and oxynitrides, this method's mean error, and its root-mean-square error in a change, were: density 1% low and 5% (45 cases); Young's modulus 18% low and 21% (29 cases); index 1% high and 3% (34 cases); dielectric constant κ 3% low and 37% (76 cases); Tauc gap 13% low and 23% (31 cases, and 1 with no value). Over amorphous materials of all sorts, they were 1% high and 2% for 50 bond lengths, and 1% high and 13% for 53 coordination numbers. No formation energy or thermal conductivity was compared.", "properties": {"density": {"bar": "met", "least_change_taken_as_resolved": "12%"}, "Young's modulus": {"bar": "missed, with an error in a change of 21% (23% among films), against a bar of 11% and 64% for predicting no change", "least_change_taken_as_resolved": "26%"}, "refractive index": {"bar": "missed, with an error in a change of 4.1% among films, against a bar of 3.5% and 19% for predicting no change", "least_change_taken_as_resolved": "7%"}, "dielectric constant κ": {"bar": "missed, with an error in a change of 37% (45% among films), against a bar of 15% and 90% for predicting no change", "least_change_taken_as_resolved": "57%"}, "Tauc gap": {"bar": "missed, with an error in a change of 23%, against a bar of 9% and 39% for predicting no change", "least_change_taken_as_resolved": "26%"}, "mean bond length": {"bar": "missed, with an error in a change of 2.7% among films, against a bar of 2% and 22% for predicting no change", "least_change_taken_as_resolved": "4%"}, "mean coordination number": {"bar": "missed, with an error in a change of 13% (15% among films), against a bar of 10% and 69% for predicting no change", "least_change_taken_as_resolved": "17%"}}}, "atoms_in_the_cell": {"Al": 5, "B": 1, "O": 65, "Si": 28}, "density_g_per_cm3": 2.236, "youngs_modulus_gpa": 76.225, "mean_coordination": 3.971, "mean_bond_length_angstrom": 1.628, "formation_energy_ev_per_atom": -2.96, "static_dielectric_constant": 4.307, "refractive_index": 1.474, "tauc_gap_ev": 7.307, "bulk_modulus_gpa": 47.4, "shear_modulus_gpa": 30.936, "electronic_dielectric_constant": 2.15, "hse06_gap_between_levels_at_gamma_ev": 6.401, "failures": [], "structure_from_the_learned_potential": {"cubic_cell_side_angstrom": 11.372, "positions_angstrom": {"Al": [[3.318, 0.831, 7.379], [8.436, 9.235, 2.333], [8.1, 2.062, 2.648], [0.831, 5.174, 1.315], [4.987, 6.879, 10.63]], "B": [[2.342, 3.566, 4.777]], "O": [[4.3, 1.128, 3.068], [7.465, 5.478, 4.671], [7.572, 4.234, 8.92], [1.304, 4.479, 4.714], [9.475, 3.868, 10.961], [3.487, 3.943, 5.461], [11.079, 1.764, 8.54], [5.595, 1.227, 9.967], [4.136, 2.404, 7.51], [3.188, 3.042, 0.154], [1.976, 1.266, 1.823], [7.466, 11.119, 8.77], [2.609, 6.725, 4.332], [7.031, 6.518, 7.032], [7.683, 9.734, 0.793], [4.048, 8.924, 4.607], [4.889, 3.883, 1.984], [6.932, 3.775, 0.13], [2.154, 6.978, 7.386], [9.515, 3.85, 4.253], [9.201, 5.871, 2.652], [0.367, 6.971, 5.586], [0.346, 6.188, 3.035], [1.714, 1.371, 6.911], [10.665, 2.072, 5.92], [11.025, 11.07, 6.917], [6.789, 9.004, 7.51], [8.064, 1.953, 9.998], [4.76, 5.324, 0.01], [2.237, 2.368, 4.153], [3.819, 5.067, 7.899], [9.533, 2.354, 1.848], [9.3, 9.494, 8.092], [5.392, 10.093, 10.569], [4.641, 7.124, 2.795], [6.308, 7.165, 9.525], [3.695, 0.432, 0.123], [11.044, 6.349, 0.737], [7.436, 3.785, 2.716], [1.819, 9.207, 5.825], [5.945, 4.244, 6.592], [3.615, 11.294, 8.848], [7.126, 8.191, 2.915], [8.674, 10.513, 3.519], [8.392, 1.567, 4.472], [11.269, 10.727, 9.506], [0.253, 8.627, 7.803], [6.277, 11.301, 4.265], [3.78, 11.077, 6.137], [1.546, 1.301, 10.456], [5.368, 10.356, 1.878], [4.67, 7.558, 7.512], [8.074, 10.89, 6.178], [3.491, 7.007, 9.748], [8.475, 3.452, 6.516], [6.756, 1.212, 2.067], [10.505, 1.428, 11.097], [0.306, 3.583, 0.958], [5.627, 8.022, 0.641], [6.757, 1.996, 7.732], [9.935, 8.338, 2.24], [2.532, 5.22, 1.473], [6.719, 5.916, 1.715], [2.347, 11.007, 3.952], [5.056, 6.402, 5.192]], "Si": [[8.034, 3.525, 10.351], [0.074, 0.939, 9.904], [3.751, 4.382, 0.868], [6.341, 4.372, 1.487], [7.229, 3.499, 7.519], [10.834, 9.991, 8.113], [0.151, 1.243, 7.054], [3.494, 6.664, 8.192], [1.15, 6.08, 4.474], [4.497, 0.041, 10.156], [6.948, 1.191, 9.141], [6.101, 9.68, 0.586], [4.075, 7.351, 4.279], [8.437, 4.844, 3.562], [2.697, 1.073, 3.271], [2.552, 1.554, 0.323], [10.337, 2.815, 0.548], [7.913, 10.121, 7.605], [6.374, 5.764, 5.796], [4.167, 3.847, 6.915], [7.843, 11.261, 4.64], [1.151, 7.987, 6.636], [9.321, 2.695, 5.365], [6.073, 7.33, 2.12], [5.644, 0.301, 2.79], [3.017, 10.094, 5.161], [10.404, 6.84, 2.117], [6.216, 7.591, 7.993]]}}, "structure_relaxed_by_dft": {"cubic_cell_side_angstrom": 11.355, "positions_angstrom": {"Al": [[3.317, 0.829, 7.363], [8.435, 9.239, 2.319], [8.079, 2.053, 2.647], [0.831, 5.17, 1.327], [4.978, 6.883, 10.617]], "B": [[2.334, 3.556, 4.779]], "O": [[4.28, 1.126, 3.057], [7.456, 5.473, 4.658], [7.554, 4.227, 8.91], [1.294, 4.471, 4.722], [9.463, 3.856, 10.952], [3.478, 3.936, 5.464], [11.047, 1.758, 8.53], [5.572, 1.22, 9.951], [4.137, 2.395, 7.51], [3.201, 3.036, 0.16], [1.96, 1.269, 1.818], [7.448, 11.093, 8.762], [2.602, 6.706, 4.315], [7.02, 6.501, 7.021], [7.675, 9.734, 0.783], [4.044, 8.908, 4.589], [4.886, 3.892, 1.995], [6.917, 3.764, 0.132], [2.16, 6.948, 7.352], [9.519, 3.854, 4.249], [9.191, 5.861, 2.63], [0.355, 6.967, 5.571], [0.342, 6.173, 3.027], [1.715, 1.378, 6.906], [10.648, 2.057, 5.911], [11.018, 11.045, 6.916], [6.785, 8.99, 7.471], [8.048, 1.942, 9.991], [4.741, 5.326, 0.001], [2.228, 2.359, 4.158], [3.839, 5.063, 7.9], [9.517, 2.345, 1.861], [9.289, 9.474, 8.085], [5.371, 10.07, 10.549], [4.642, 7.105, 2.782], [6.298, 7.164, 9.51], [3.673, 0.422, 0.121], [11.042, 6.343, 0.724], [7.433, 3.776, 2.716], [1.823, 9.189, 5.82], [5.937, 4.231, 6.574], [3.595, 11.262, 8.825], [7.127, 8.188, 2.903], [8.66, 10.516, 3.506], [8.371, 1.577, 4.464], [11.256, 10.71, 9.505], [0.271, 8.609, 7.801], [6.263, 11.291, 4.262], [3.781, 11.069, 6.116], [1.54, 1.328, 10.433], [5.356, 10.337, 1.876], [4.663, 7.559, 7.493], [8.078, 10.894, 6.175], [3.481, 7.02, 9.735], [8.463, 3.447, 6.504], [6.733, 1.219, 2.058], [10.485, 1.416, 11.098], [0.309, 3.576, 0.973], [5.625, 8.011, 0.636], [6.749, 1.986, 7.719], [9.927, 8.335, 2.243], [2.528, 5.208, 1.491], [6.72, 5.906, 1.707], [2.334, 10.983, 3.943], [5.042, 6.383, 5.183]], "Si": [[8.021, 3.516, 10.339], [0.069, 0.94, 9.898], [3.75, 4.383, 0.873], [6.344, 4.36, 1.497], [7.217, 3.49, 7.506], [10.824, 9.965, 8.115], [0.152, 1.238, 7.047], [3.493, 6.66, 8.181], [1.142, 6.068, 4.466], [4.475, 0.031, 10.136], [6.93, 1.182, 9.131], [6.092, 9.666, 0.58], [4.068, 7.333, 4.263], [8.437, 4.841, 3.554], [2.677, 1.07, 3.267], [2.543, 1.559, 0.323], [10.323, 2.808, 0.563], [7.906, 10.107, 7.592], [6.363, 5.752, 5.782], [4.165, 3.839, 6.913], [7.831, 11.254, 4.637], [1.153, 7.968, 6.623], [9.314, 2.696, 5.354], [6.075, 7.319, 2.112], [5.627, 0.303, 2.785], [3.016, 10.075, 5.147], [10.392, 6.837, 2.099], [6.212, 7.584, 7.975]]}}, "run_times": ["melt and quench on the learned potential PET-MAD-S 1.6 (with VASP's single points, to correct its pressure), 6 runs (99 to 101 atoms): 4,216 to 5,061 s each on 4 vCPUs (AMD EPYC, Intel Xeon).", "r²SCAN+rVV10 relaxation in VASP, 6 runs (99 to 101 atoms): 217 to 698 s each on 16 vCPUs (AMD EPYC, Intel Xeon).", "r²SCAN response to a field in VASP, 4 runs (99 to 101 atoms): 710 to 1,793 s each on 16 vCPUs (AMD EPYC, Intel Xeon).", "r²SCAN response to a field in VASP (again, by damped steps, as the Born charges had missed their sum rule), 3 runs (99 to 101 atoms): 1,418 to 2,571 s each on 16 vCPUs (AMD EPYC, Intel Xeon).", "r²SCAN+rVV10 force constants in VASP, 4 runs (99 to 101 atoms): 235 to 645 s each on 16 vCPUs (AMD EPYC, Intel Xeon).", "r²SCAN+rVV10 elastic constants in VASP, 6 runs (99 to 101 atoms): 856 to 1,296 s each on 16 vCPUs (AMD EPYC, Intel Xeon).", "HSE06 levels in VASP, 4 runs (99 to 101 atoms): 149 to 161 s each on 16 vCPUs (AMD EPYC).", "r²SCAN optical spectrum in VASP, 4 runs (99 to 101 atoms): 301 to 607 s each on 16 vCPUs (AMD EPYC, Intel Xeon)."]}